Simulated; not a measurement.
{"formula": "C14H8Se2", "space_group": "P2_1/c", "property": "band gap under pressure", "method": {"name": "r²SCAN+rVV10, from cells of slightly less and more volume with the shape and atoms relaxed, at 0 K", "program": "dft", "known_error": "In our tests of r²SCAN on nine mostly stiff crystals without moments, the gap's dE/d ln V was on average 1.0 eV from the measured one and its dE/dP 7 meV per GPa, though a soft crystal's error per GPa can be many times that."}, "notes": ["Its molecules, chains or layers are only weakly bound to one another, so the modulus, and any slope per GPa, is rough.", "The remaining notes are on the crystal's structure and ground state.", "In a crystal of molecules, the gap in r²SCAN+rVV10 was typically 35 to 45% narrower than by G₀W₀ in our tests."], "caution": "Some of these results are doubtful; see the notes after them.", "values": {"gap_slope_with_pressure_meV_per_GPa": -46.4, "gap_slope_with_log_volume_eV": 0.5, "least_direct_gap_slope_with_log_volume_eV": 0.5, "hydrostatic_bulk_modulus_GPa": 10.7}, "structure": {"cell": {"a": 11.854, "b": 5.98, "c": 8.134, "beta": 108.32}, "sites": [["C", "4e", 0.0267, 0.0902, 0.4751], ["C", "4e", 0.1533, 0.0872, 0.523], ["C", "4e", 0.2024, 0.6068, 0.1188], ["C", "4e", 0.2302, 0.2408, 0.483], ["C", "4e", 0.3239, 0.6474, 0.1734], ["C", "4e", 0.3513, 0.199, 0.5358], ["C", "4e", 0.398, 0.0058, 0.6305], ["H", "4e", 0.1944, 0.1097, 0.9095], ["H", "4e", 0.3595, 0.7031, 0.7468], ["H", "4e", 0.4102, 0.1834, 0.0022], ["H", "4e", 0.4927, 0.5271, 0.1696], ["Se", "4e", 0.0855, 0.7027, 0.6544]], "relaxed_in": "r²SCAN+rVV10", "starting_structure": "a measured one from the Crystallography Open Database"}, "ground_state": {"method": "r²SCAN+rVV10", "program": "dft", "energy_above_hull_meV_per_atom": 206, "band_gap_eV": 2.54, "magnetic_order": "none"}, "notes_on_the_results": {"notes": ["With 2% less and more volume (steps of 0.02 in ln V), and the shape and atoms relaxed, the pressure changes by +0.24 and −0.19 GPa, which is a bulk modulus of 10.7 GPa. Each 1% of volume changes a by 0.15%, b by 0.29% and c by 0.51%, and the angles too.", "The r²SCAN+rVV10 gap changes by −10 meV when squeezed and by +10 meV when stretched, so dE/d ln V is 0.50 eV and dE/dP is −46.4 meV per GPa.", "The gap stays direct, so the least direct gap has nearly the same slope.", "A slope of under 1 eV in the volume is within the method's error, so even its sign is unsure.", "The remaining notes are on the crystal's structure and ground state.", "Its volume ends 6% smaller than in the measured structure from which it began. The calculation leaves out thermal and zero-point expansion."]}, "run_times": {"this_property": ["r²SCAN+rVV10 relaxation in a fixed cell, 9 runs (48 atoms, 80 k-points): from 21 s (1 step) to 91 s (6 steps) on 16 vCPUs (Intel Xeon), summing to 7.5 min.", "r²SCAN+rVV10 single point with band energies, 3 runs (48 atoms, 18 k-points): from 17 s to 21 s (both of those: bands at 32 k-points) on 16 vCPUs (Intel Xeon), summing to 56 s.", "Together these used 2.2 vCPU-hours."]}}